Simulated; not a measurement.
{"material": "amorphous Sc₀.₆Nb₀.₄O₁.₃₈N₀.₃₅ on GaN", "family": "amorphous insulators on GaN and silicon carbide", "design": {"channel": "GaN", "host": "Sc", "guest": "Nb", "share": 0.4, "nitrogen": 0.2}, "what": "one cell of amorphous Sc₀.₆Nb₀.₄O₁.₃₈N₀.₃₅", "formula": "Nb16Sc24N14O55", "method": "Quenched from the melt with the learned potential PET-MAD, which also gave the vibrations, and relaxed with its cell in r²SCAN (our DFT code). The gap with vibrations is from one snapshot, so its difference from the gap at rest is noisy. A gap is at Γ. It passes over one filled level for every 20 anions, and up to as many empty ones that are spread over fewer than ten atoms. The optical permittivity is from r²SCAN in VASP.", "check_against_measurements": {"summary": "Barriers for holes were compared with 18 photoemission values from three groups, mostly of simple oxides on GaN. A change of insulator within one group's values was 0.63 eV off, against 1.03 eV for predicting no change, but among the metal oxides alone it was hardly better than predicting no change. Barriers for electrons failed the same check (1.6 eV off, no better than no change), and oxynitrides, the interface's own dipole and the other properties are unchecked.", "properties": {"barrier for holes": {"bar": "missed, with an error in a change of 0.63 eV, where 0.5 was allowed and predicting no change gives 1.03", "least_change_taken_as_resolved": "0.65 eV"}}, "failed": {"barrier for electrons": "an error in a change of 1.63 eV, against a bar of 0.50 and 1.60 for predicting no change"}}, "known_limit": "Against 12 measured cases on GaN and SiC, ten of this method's conduction edges were within about 0.8 eV, as often high as low. MgO's was about 3 eV too low, and that of an oxide of Al and Ti 1.5 eV too high. So a change in the barrier for electrons between insulators was no better than predicting none.", "caveats": ["By our own rule, a cell is partly crystallised if its cations' strongest Bragg peak is over half a perfect crystal's. Glassy ones have 0.15 to 0.4 of it, and some lie between.", "The hybrid's gaps of these glasses can miss those of real films by about 2 eV either way. Silica's is 9.9 eV against a measured 8.9 (Afanas'ev and Stesmans, 2000), and MgO's barriers on GaN are 2.3 eV for holes and 0.1 for electrons, against a measured 1.2 and 2.8 (Supardan and colleagues, 2019)."], "quench_ps": 14.4, "partly_crystallised": false, "gap_ev": {"r2scan": 2.92, "hse06": 3.741, "dielectric_dependent_pbe0": 4.218, "dielectric_dependent_pbe0_with_vibrations": 4.48}, "cations": {"Nb": {"anions_around": 5.062, "median_bond_angstrom": 1.947}, "Sc": {"anions_around": 5.708, "median_bond_angstrom": 2.119}}, "largest_force_left_ev_angstrom": 0.035, "structure_from_learned_potential": {"lattice_angstrom": [[11.612, 0.0, 0.0], [0.0, 11.612, 0.0], [0.0, 0.0, 11.612]], "sites_fractional": [["Sc", 0.8596, 0.1444, 0.4547], ["Nb", 0.4897, 0.6195, 0.8734], ["Sc", 0.5365, 0.8456, 0.0117], ["O", 0.3237, 0.5551, 0.8432], ["Nb", 0.8646, 0.89, 0.0594], ["O", 0.9157, 0.9198, 0.6789], ["Nb", 0.4102, 0.1736, 0.8575], ["O", 0.0789, 0.6152, 0.7786], ["O", 0.6961, 0.9309, 0.31], ["N", 0.8427, 0.3681, 0.7503], ["O", 0.6951, 0.1661, 0.1064], ["Sc", 0.73, 0.7612, 0.3166], ["O", 0.2064, 0.6786, 0.0052], ["N", 0.3486, 0.205, 0.0034], ["O", 0.1926, 0.0027, 0.0109], ["O", 0.0737, 0.2211, 0.0862], ["Sc", 0.0069, 0.7535, 0.2733], ["O", 0.4209, 0.2459, 0.507], ["Nb", 0.6427, 0.0739, 0.2716], ["Sc", 0.7216, 0.734, 0.8351], ["Nb", 0.5506, 0.1789, 0.5621], ["Nb", 0.9224, 0.2532, 0.859], ["N", 0.2535, 0.0845, 0.4125], ["O", 0.9822, 0.5328, 0.5291], ["O", 0.0598, 0.8938, 0.3806], ["N", 0.3827, 0.6108, 0.2003], ["O", 0.4553, 0.8384, 0.6214], ["Nb", 0.1131, 0.1768, 0.4092], ["Sc", 0.9404, 0.5153, 0.8259], ["O", 0.2285, 0.3925, 0.9718], ["N", 0.4727, 0.4982, 0.0048], ["Sc", 0.302, 0.5355, 0.0433], ["N", 0.7832, 0.1195, 0.8525], ["O", 0.888, 0.5462, 0.9885], ["Sc", 0.2143, 0.5792, 0.2911], ["O", 0.6746, 0.4229, 0.0798], ["Sc", 0.4785, 0.9256, 0.7684], ["O", 0.1297, 0.8545, 0.8213], ["Sc", 0.9822, 0.7795, 0.7699], ["O", 0.0432, 0.3728, 0.8414], ["Sc", 0.4164, 0.2023, 0.3282], ["Sc", 0.9804, 0.4369, 0.3754], ["O", 0.1904, 0.7471, 0.2461], ["O", 0.0219, 0.7429, 0.5975], ["O", 0.8501, 0.6578, 0.7412], ["N", 0.5711, 0.1221, 0.406], ["Sc", 0.0766, 0.0483, 0.1459], ["Sc", 0.2406, 0.7106, 0.8375], ["O", 0.215, 0.8785, 0.5444], ["O", 0.873, 0.2981, 0.0042], ["O", 0.565, 0.2277, 0.9138], ["O", 0.874, 0.817, 0.915], ["Sc", 0.7703, 0.0058, 0.7113], ["O", 0.0189, 0.1001, 0.527], ["O", 0.6912, 0.747, 0.5105], ["O", 0.522, 0.0889, 0.6956], ["O", 0.3425, 0.2888, 0.7751], ["O", 0.457, 0.6292, 0.5087], ["O", 0.2167, 0.6258, 0.4605], ["N", 0.7327, 0.5264, 0.5491], ["O", 0.1814, 0.4523, 0.6376], ["O", 0.4912, 0.0731, 0.1995], ["Nb", 0.129, 0.5923, 0.5948], ["O", 0.2584, 0.6906, 0.6623], ["O", 0.782, 0.1622, 0.3025], ["Nb", 0.7765, 0.3784, 0.6029], ["Sc", 0.3477, 0.047, 0.1074], ["Sc", 0.5758, 0.5838, 0.1234], ["N", 0.614, 0.6853, 0.9752], ["O", 0.4797, 0.3167, 0.2217], ["O", 0.0306, 0.1353, 0.8336], ["O", 0.9071, 0.0474, 0.0849], ["O", 0.7485, 0.5883, 0.2106], ["O", 0.7447, 0.1051, 0.5737], ["Nb", 0.2153, 0.292, 0.1017], ["Sc", 0.0424, 0.9146, 0.5527], ["Sc", 0.2017, 0.8271, 0.0876], ["Sc", 0.8651, 0.6655, 0.5481], ["O", 0.6279, 0.3147, 0.6115], ["N", 0.3696, 0.8338, 0.3859], ["O", 0.8711, 0.3157, 0.4817], ["O", 0.6589, 0.8857, 0.7773], ["N", 0.3866, 0.859, 0.1079], ["N", 0.4216, 0.774, 0.8709], ["O", 0.8818, 0.7296, 0.3922], ["O", 0.8404, 0.7906, 0.1807], ["O", 0.2196, 0.9695, 0.2133], ["Nb", 0.2289, 0.9289, 0.3741], ["Nb", 0.6672, 0.0984, 0.9609], ["Nb", 0.348, 0.7605, 0.5404], ["Sc", 0.1604, 0.0196, 0.8478], ["N", 0.596, 0.6272, 0.7418], ["O", 0.0389, 0.5763, 0.2863], ["O", 0.2743, 0.1857, 0.2137], ["O", 0.5165, 0.0104, 0.9319], ["N", 0.0106, 0.1408, 0.2926], ["O", 0.5792, 0.7474, 0.2131], ["Nb", 0.4173, 0.763, 0.2377], ["Nb", 0.6043, 0.6307, 0.5792], ["O", 0.8948, 0.3807, 0.2246], ["O", 0.7021, 0.9383, 0.0374], ["Nb", 0.8176, 0.4788, 0.117], ["Sc", 0.8804, 0.2099, 0.1631], ["Sc", 0.2231, 0.4118, 0.8005], ["Sc", 0.5216, 0.3304, 0.0613], ["O", 0.0296, 0.8661, 0.1171], ["O", 0.3269, 0.0374, 0.8026], ["O", 0.2233, 0.4334, 0.1837], ["O", 0.1165, 0.3403, 0.4025]]}, "structure_after_r2scan": {"lattice_angstrom": [[11.563, 0.17, -0.021], [0.17, 11.396, 0.14], [-0.021, 0.14, 11.826]], "sites_fractional": [["Sc", 0.8612, 0.1508, 0.4411], ["Nb", 0.4931, 0.6124, 0.8864], ["Sc", 0.5304, 0.8436, 0.0063], ["O", 0.3271, 0.5571, 0.8482], ["Nb", 0.8689, 0.8925, 0.0567], ["O", 0.9095, 0.9226, 0.6766], ["Nb", 0.4062, 0.1787, 0.8647], ["O", 0.0837, 0.6055, 0.7747], ["O", 0.7046, 0.9274, 0.2865], ["N", 0.8441, 0.3637, 0.7392], ["O", 0.6794, 0.1691, 0.097], ["Sc", 0.7359, 0.7514, 0.2883], ["O", 0.202, 0.6853, 0.9988], ["N", 0.3451, 0.2047, 0.0084], ["O", 0.1928, 0.9985, 0.013], ["O", 0.0693, 0.2217, 0.0795], ["Sc", 0.0092, 0.7599, 0.2813], ["O", 0.4271, 0.2341, 0.5049], ["Nb", 0.6459, 0.0755, 0.2591], ["Sc", 0.7308, 0.7174, 0.8573], ["Nb", 0.565, 0.1703, 0.5519], ["Nb", 0.9188, 0.2515, 0.8548], ["N", 0.2562, 0.0901, 0.4115], ["O", 0.9821, 0.5375, 0.5276], ["O", 0.0593, 0.8948, 0.3888], ["N", 0.3775, 0.6021, 0.2037], ["O", 0.4612, 0.818, 0.6297], ["Nb", 0.1144, 0.1865, 0.4044], ["Sc", 0.9355, 0.5136, 0.8139], ["O", 0.2196, 0.4006, 0.9736], ["N", 0.4684, 0.4876, 0.0129], ["Sc", 0.2971, 0.5378, 0.0468], ["N", 0.7801, 0.1151, 0.8465], ["O", 0.8582, 0.5588, 0.9628], ["Sc", 0.2157, 0.5688, 0.2982], ["O", 0.6717, 0.4145, 0.0868], ["Sc", 0.4839, 0.9197, 0.7661], ["O", 0.1327, 0.8619, 0.8063], ["Sc", 0.9823, 0.7845, 0.7687], ["O", 0.0392, 0.3697, 0.8445], ["Sc", 0.4182, 0.1981, 0.3296], ["Sc", 0.9719, 0.4468, 0.3714], ["O", 0.1963, 0.7435, 0.2507], ["O", 0.0226, 0.7464, 0.5984], ["O", 0.8541, 0.6635, 0.7424], ["N", 0.5825, 0.1193, 0.3975], ["Sc", 0.0767, 0.049, 0.1482], ["Sc", 0.2477, 0.7171, 0.8346], ["O", 0.2171, 0.8831, 0.5472], ["O", 0.8637, 0.3044, 0.996], ["O", 0.5613, 0.2314, 0.9058], ["O", 0.8863, 0.82, 0.9181], ["Sc", 0.7543, 0.0004, 0.7044], ["O", 0.0207, 0.109, 0.5199], ["O", 0.6996, 0.7714, 0.565], ["O", 0.5546, 0.0621, 0.677], ["O", 0.3333, 0.2961, 0.7839], ["O", 0.4682, 0.6255, 0.5165], ["O", 0.2236, 0.6236, 0.4638], ["N", 0.7311, 0.5408, 0.5559], ["O", 0.1802, 0.4455, 0.637], ["O", 0.4888, 0.0739, 0.1994], ["Nb", 0.128, 0.5897, 0.5932], ["O", 0.2576, 0.6871, 0.662], ["O", 0.7834, 0.1669, 0.2877], ["Nb", 0.7729, 0.3831, 0.5945], ["Sc", 0.3443, 0.0442, 0.115], ["Sc", 0.5639, 0.5681, 0.1385], ["N", 0.6085, 0.6776, 0.9923], ["O", 0.4819, 0.3167, 0.2267], ["O", 0.0291, 0.1315, 0.8299], ["O", 0.906, 0.0526, 0.0822], ["O", 0.7472, 0.5846, 0.2014], ["O", 0.7542, 0.1101, 0.5645], ["Nb", 0.2091, 0.2945, 0.0993], ["Sc", 0.044, 0.921, 0.5587], ["Sc", 0.2015, 0.8245, 0.0922], ["Sc", 0.861, 0.6796, 0.553], ["O", 0.6281, 0.3153, 0.6003], ["N", 0.3699, 0.8319, 0.3913], ["O", 0.863, 0.326, 0.468], ["O", 0.6604, 0.8747, 0.8005], ["N", 0.3888, 0.8554, 0.113], ["N", 0.4219, 0.7739, 0.8745], ["O", 0.8706, 0.7316, 0.391], ["O", 0.8525, 0.7771, 0.1688], ["O", 0.2188, 0.9678, 0.2197], ["Nb", 0.2288, 0.932, 0.382], ["Nb", 0.6658, 0.0949, 0.9542], ["Nb", 0.3512, 0.7491, 0.5416], ["Sc", 0.1665, 0.0222, 0.8495], ["N", 0.6043, 0.6141, 0.7628], ["O", 0.0406, 0.5841, 0.2919], ["O", 0.2711, 0.1879, 0.213], ["O", 0.5153, 0.0132, 0.9272], ["N", 0.0129, 0.1502, 0.2897], ["O", 0.5701, 0.7269, 0.2395], ["Nb", 0.4086, 0.7561, 0.2446], ["Nb", 0.6067, 0.6489, 0.6036], ["O", 0.9038, 0.3922, 0.2077], ["O", 0.7041, 0.9342, 0.0377], ["Nb", 0.8122, 0.4812, 0.099], ["Sc", 0.8846, 0.219, 0.1562], ["Sc", 0.2123, 0.4266, 0.8052], ["Sc", 0.5249, 0.3153, 0.0684], ["O", 0.0319, 0.8715, 0.1282], ["O", 0.333, 0.0426, 0.7988], ["O", 0.2165, 0.434, 0.1824], ["O", 0.1159, 0.3539, 0.3982]]}, "run_times": ["r²SCAN and HSE06 on the channel's crystal in our DFT code (4 atoms): 11 s on 16 vCPUs (Intel Xeon).", "melt, quench and vibrations of the glass with PET-MAD, 6 runs (109 atoms): 1,746 to 2,359 s each on 4 vCPUs (AMD EPYC).", "r²SCAN relaxation of the glass in our DFT code, 6 runs (109 atoms): 210 to 830 s each on 16 vCPUs (Intel Xeon).", "levels of the glass in our DFT code, once with HSE06 and twice with dielectric-dependent PBE0, 6 runs (109 atoms): 312 to 743 s each on 16 vCPUs (Intel Xeon).", "melt and quench of the insulator on the channel with PET-MAD, 10 runs (285 atoms): 1,357 to 1,945 s each on 16 vCPUs (AMD EPYC).", "r²SCAN relaxation of the stack in our DFT code, 10 runs (375 atoms): 608 to 1,075 s each on 16 vCPUs (Intel Xeon)."]}